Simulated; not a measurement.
{"formula": "Y6Pd2Al", "space_group": "Immm", "property": "Bader charges", "method": {"name": "r²SCAN, with Bader's analysis of the density", "program": "our DFT code", "known_error": "In our tests on over 100 crystals, our DFT code's and VASP's mean charges of an element differed by 0.01 e in the median, and by about 0.3 e at most, in perchlorates, where our DFT code's match a calculation with all the electrons."}, "notes": ["Sites are numbered by element in the order of the structure's list, and are given only where an element's atoms differ by 0.05 e or more.", "A Bader charge is not an oxidation state: in a salt it's usually smaller, and in an alloy it also counts how the atoms share the space.", "Our own script averages the atoms' charges, and gives any maximum of the density on a bond between two like atoms of a non-metal or metalloid to those atoms.", "Electrons between the atoms, as in an electride, count as an atom's unless the density has a maximum there."], "values": {"mean_charges_e": {"Y": 1.15, "Pd": -2.25, "Al": -2.37}, "charges_of_unlike_sites_e": {"Y1": 0.84, "Y2": 1.27, "Y3": 1.33, "Al1": -2.6, "Al2": -2.13}, "mean_basin_volumes_Å3": {"Y": 21.9, "Pd": 32.3, "Al": 42.4}}, "structure": {"cell": {"a": 9.456, "b": 9.77, "c": 10.311}, "sites": [["Y", "8l", 0, 0.3063, 0.2364], ["Y", "8m", 0.1996, 0, 0.1708], ["Y", "8n", 0.2871, 0.3201, 0], ["Pd", "4g", 0, 0.1594, 0], ["Pd", "4i", 0, 0, 0.3667], ["Al", "2b", 0, 0.5, 0.5], ["Al", "2d", 0.5, 0, 0.5]], "relaxed_in": "r²SCAN", "starting_structure": "a calculated one from the Alexandria database"}, "ground_state": {"method": "r²SCAN", "program": "our DFT code", "energy_above_hull_meV_per_atom": 4, "magnetic_order": "none"}, "run_times": {"this_property": ["Our DFT code, r²SCAN single point with Bader charges (18 atoms, 192 k-points): 21 s on 16 vCPUs (AMD EPYC)."]}}